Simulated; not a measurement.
{"formula": "LiSrTa2O6(OH)", "space_group": "Ama2", "property": "Pockels effect", "method": {"name": "r²SCAN perturbation theory for χ⁽²⁾, the Raman tensors, the Born charges and the vibrations at Γ, in a clamped cell at 0 K and at low optical frequency", "program": "The DFT code, with our own scripts for combining those by Veithen, Gonze and Ghosez's formula", "known_error": "In our tests of χ⁽²⁾, from which the electrons' part follows, on 17 crystals with gaps over 1.5 eV in r²SCAN, a main entry was typically 15% from the one measured with infrared light and at worst 3 times it, in NaNO₂, and small entries were far rougher."}, "notes": ["The electrons' response keeps r²SCAN's own gap, which is about 2.9 eV on its k-mesh, though a mesh can miss the band edges. The electrons' part of r doesn't rest on the vibrations, and is given for its own best directions.", "The groups that contain hydrogen are held in one orientation here. In a real crystal such groups often turn or are disordered, which can average their share of the effect away.", "The values leave out spin–orbit coupling.", "The remaining notes are on the crystal's structure and ground state.", "The gap in r²SCAN is typically 20 to 30% too narrow, by our tests."], "structure": {"cell": {"a": 5.562, "b": 5.531, "c": 18.736}, "sites": [["Li", "4a", 0, 0, 0], ["Sr", "4b", 0.25, 0.2483, 0.2437], ["Ta", "4b", 0.25, 0.2489, 0.6316], ["Ta", "4b", 0.25, 0.2478, 0.8587], ["O", "4a", 0, 0, 0.1239], ["O", "4a", 0, 0, 0.346], ["O", "4a", 0, 0, 0.6433], ["O", "4a", 0, 0, 0.8323], ["O", "4b", 0.25, 0.2054, 0.9539], ["O", "4b", 0.25, 0.2311, 0.5242], ["O", "4b", 0.25, 0.2863, 0.7351], ["H", "4b", 0.25, 0.0777, 0.4992]], "relaxed_in": "r²SCAN", "starting_structure": "a calculated one from the Materials Cloud three-dimensional crystals database, as copied in the data set Massive Atomic Diversity"}, "values": {"largest_r_pm_per_V": null, "largest_n3r_pm_per_V": null, "largest_n3r_over_the_permittivity_along_the_field_pm_per_V": null, "largest_electrons_part_pm_per_V": 1.17, "refractive_indices_for_light_polarised": {"along a": 2.057, "along b": 2.059, "along c": 1.912}}, "ground_state": {"method": "r²SCAN", "program": "dft", "energy_above_hull_meV_per_atom": 19, "magnetic_order": "none"}, "notes_on_the_results": {"notes": ["No r is given. A vibration at Γ is imaginary, at 50i cm⁻¹, so in r²SCAN the crystal would distort, unless zero-point motion or heat holds it. The ions' response is given only at a minimum. That vibration's kinetic energy is 97% O. Moving the atoms along the vibration at 50i cm⁻¹ would lower the space group to Cc."]}, "run_times": {"this_property": ["r²SCAN DFPT Raman tensors and χ⁽²⁾ with their ground state (24 atoms, 4×4×4 k-mesh, 5×5×5 k-mesh for the density and further k-points of its own for the field's response): 4.0 min on 16 vCPUs (AMD EPYC).", "r²SCAN DFPT Γ-point phonons, permittivity and Born charges with their ground state (24 atoms, 75 k-points, further k-points of its own for the field's response): 1.7 min on 16 vCPUs (AMD EPYC).", "Together these used 91 vCPU-minutes."]}}